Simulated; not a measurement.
{"formula": "GdAl0.5Ga0.5O3", "space_group": "Pnma", "property": "random alloy", "of": {"alloy": "GdAl1-xGaxO3", "x": 0.5}, "method": {"name": "r²SCAN on a special quasirandom cell of 80 atoms, at 0 K and without the entropy of mixing; the gap is HSE06's without spin–orbit coupling, from that cell's highest filled level to its lowest empty one", "program": "The DFT code, and icet 4.0 for the arrangement"}, "notes": ["The gap is that of one small arrangement, whose outermost levels may lie on a few atoms, so it can differ in a larger cell.", "r²SCAN can choose the wrong magnetic order for an end member, or give one to a crystal that really has none.", "The distances are means over each shared site's 6 nearest atoms.", "Our list of phases has no other structure of this formula, so none was compared."], "structure": {"cell": {"a": 5.429, "b": 7.531, "c": 5.286}, "sites": [["Gd", "4c", 0.0517, 0.25, 0.4878], [{"Al": 0.5, "Ga": 0.5}, "4a", 0, 0, 0], ["O", "4c", 0.4776, 0.25, 0.5856], ["O", "8d", 0.2067, 0.5452, 0.7066]], "relaxed_in": "r²SCAN", "starting_structure": "one between the relaxed GdAlO3 and GdGaO3, both begun in the structure of GdAlO3, which is a measured one from the Crystallography Open Database"}, "values": {"band_gap_eV": 6.64, "mixing_energy_meV_per_atom": 6.5, "interaction_parameter_eV_per_shared_site": 0.131, "formation_energy_eV_per_atom": -3.252, "net_spin_moment_μB_per_atom": 0.0, "mean_sizes_of_spin_moments_in_atomic_spheres_μB": {"Gd": 6.86}, "density_g_per_cm3": 7.79, "volume_Å3_per_atom": 10.81, "volume_above_vegards_law_percent": 0.2, "mean_nearest_neighbour_distances_Å": {"Al–O": 1.92, "Ga–O": 1.98}}, "ground_state": {"method": "r²SCAN", "program": "dft", "energy_above_hull_meV_per_atom": 19}, "notes_on_the_results": {"notes": ["Among measured and predicted phases the hull is of GdAlO3 (Pnma), Gd3Ga5O12 (Ia-3d) and Gd3GaO6 (Cmc2_1), and lies 12 meV per atom below the end members in this structure, from which the mixing energy is taken.", "The cell's spins were started in the antiferromagnetic order that was found for GdAlO3. No other start was tried, so a lower state may exist, and a real alloy's spins may be disordered. The mixing energy is taken from each end member's own lowest state, which for GdGaO3 is antiferromagnetic.", "The structure is the supercell's average, in GdAlO3's symmetry, and the atoms lie up to 0.07 Å from its sites. A learned potential took the relaxation's first steps, and DFT finished it.", "The formation energy is relative to ferromagnetic hcp Gd, fcc Al, α-Ga and O₂ molecules."], "on_the_method": {"known_error": "In our tests on 19 crystals other than halides to which it gave over 6 eV, HSE06 missed the measured gap, mostly an edge of absorption, by 0.65 eV on average, and was usually too narrow."}}, "run_times": {"this_property": ["r²SCAN single point, 23 runs (20 atoms, spin-polarised): from 13 s (54 k-points, light settings) to 69 s (200 k-points) on 4 vCPUs, summing to 8.6 min.", "r²SCAN single point, 22 runs (spin-polarised): from 7 s (40 atoms, 3×3×3 k-mesh, light settings) to 4.0 min (80 atoms, 48 k-points) on 16 vCPUs (AMD EPYC), summing to 9.3 min.", "r²SCAN relaxation, 4 runs (spin-polarised): from 8 s (20 atoms, 54 k-points, 6 steps) to 3.5 min (80 atoms, 3×3×3 k-mesh, 4 steps) on 16 vCPUs (AMD EPYC), summing to 4.2 min.", "r²SCAN single point with band energies, 5 runs (spin-polarised): from 32 s (20 atoms, 200 k-points, bands at 81 k-points) to 5.9 min (80 atoms, 48 k-points, bands at 38 k-points) on 16 vCPUs (AMD EPYC), summing to 14 min.", "r²SCAN single point with band energies, 2 runs (20 atoms, 200 k-points, spin-polarised): 1.7 min (bands at 22 k-points) and 2.5 min (bands at 18 k-points) on 4 vCPUs (Intel Xeon Platinum 8488C).", "The learned potential PET-OMat, first guess at the structure, which DFT may not use (20 atoms): 8 s on 4 vCPUs (Intel Xeon).", "The learned potential PET-OMat, relaxations of the shaken end members, with the choice of their supercell (80 atoms): 21 s on 4 vCPUs (Intel Xeon).", "icet and the learned potential PET-OMat, search for a special quasirandom structure, and its relaxation to start DFT from (80 atoms): 26 s on 4 vCPUs (Intel Xeon).", "HSE06 single point with band energies (80 atoms, 8 k-points, bands at 1 k-point, spin-polarised): 4.0 min on 32 vCPUs (AMD EPYC).", "Together these used 10 vCPU-hours.", "Its runs, timed or not, include those on its pure end members."]}}